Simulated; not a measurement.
{"series": "Responses to fields and strains: Fluorite oxides with 2 Sc on cation sites and 1 anion vacancy, in a cell of 32 formula units, as a (001) film at 0% strain", "what_changes": "the host", "about": "These values are gathered from the members' own records, and the series may have further members that aren't given here. A pair of members is compared in the methods that have both. The methods disagree on it if two put it in opposite orders, each by more than any stated margin, and it's otherwise too close to tell if one is within that margin. Signs are counted likewise. A percentage is null where the mean size is within the margin. Agreement between methods doesn't show that they're right.", "quantities": [{"quantity": "the polar phase's static permittivity normal to the film", "methods_and_checks": ["DFT, for one domain at 0 K, from structures that the learned potential PET-MAD proposed. Each functional has its own relaxations. Against measurements, the static permittivity of stress-free cells in r²SCAN+rVV10 had errors of −31 to +145% (8 values) in HfO2 and its alloys and −11 to +27% (6 values) in ZrO2 and its alloys."], "members": [{"member": "Hf0.5Zr0.5O2", "r²SCAN+rVV10": 24.3, "r²SCAN": 25.0, "PBEsol": 25.2, "LDA": 23.7}, {"member": "HfO2", "r²SCAN+rVV10": 21.7, "r²SCAN": 22.3, "PBEsol": 22.7, "LDA": 21.4}, {"member": "ZrO2", "r²SCAN+rVV10": 27.3, "r²SCAN": 28.1, "PBEsol": 28.1, "LDA": 26.5}], "agreement": {"margin": 0.3, "all methods": {"on_each_member's_sign": {"agree": 3, "disagree": 0}, "on_each_pair's_order": {"agree": 3, "disagree": 0}}, "r²SCAN against r²SCAN+rVV10": {"on_each_member's_sign": {"agree": 3, "disagree": 0}, "on_each_pair's_order": {"agree": 3, "disagree": 0}, "mean_difference": 0.7, "mean_absolute_difference_as_percent_of_the_mean_size": 2.9, "mean_absolute_difference_in_changes_between_members_as_percent_of_their_mean_size": 3.6}, "PBEsol against r²SCAN+rVV10": {"on_each_member's_sign": {"agree": 3, "disagree": 0}, "on_each_pair's_order": {"agree": 3, "disagree": 0}, "mean_difference": 0.9, "mean_absolute_difference_as_percent_of_the_mean_size": 3.7, "mean_absolute_difference_in_changes_between_members_as_percent_of_their_mean_size": 3.6}, "LDA against r²SCAN+rVV10": {"on_each_member's_sign": {"agree": 3, "disagree": 0}, "on_each_pair's_order": {"agree": 3, "disagree": 0}, "mean_difference": -0.567, "mean_absolute_difference_as_percent_of_the_mean_size": 2.3, "mean_absolute_difference_in_changes_between_members_as_percent_of_their_mean_size": 8.9}}}, {"quantity": "the polar phase's e33, in C/m²", "methods_and_checks": ["DFT, for one domain at 0 K, from structures that the learned potential PET-MAD proposed. Each functional has its own relaxations. Signs are for an axis along the polarisation, as counted from the fluorite structure. This quantity wasn't checked against measurements in HfO2 or ZrO2."], "members": [{"member": "Hf0.5Zr0.5O2", "r²SCAN+rVV10": -1.31, "r²SCAN": -1.18, "PBEsol": -1.26, "LDA": -1.43}, {"member": "HfO2", "r²SCAN+rVV10": -1.25, "r²SCAN": -1.13, "PBEsol": -1.2, "LDA": -1.33}, {"member": "ZrO2", "r²SCAN+rVV10": -1.43, "r²SCAN": -1.26, "PBEsol": -1.36, "LDA": -1.57}], "agreement": {"margin": 0.015, "all methods": {"on_each_member's_sign": {"agree": 3, "disagree": 0}, "on_each_pair's_order": {"agree": 3, "disagree": 0}}, "r²SCAN against r²SCAN+rVV10": {"on_each_member's_sign": {"agree": 3, "disagree": 0}, "on_each_pair's_order": {"agree": 3, "disagree": 0}, "mean_difference": 0.14, "mean_absolute_difference_as_percent_of_the_mean_size": 10.5, "mean_absolute_difference_in_changes_between_members_as_percent_of_their_mean_size": 27.8}, "PBEsol against r²SCAN+rVV10": {"on_each_member's_sign": {"agree": 3, "disagree": 0}, "on_each_pair's_order": {"agree": 3, "disagree": 0}, "mean_difference": 0.0567, "mean_absolute_difference_as_percent_of_the_mean_size": 4.3, "mean_absolute_difference_in_changes_between_members_as_percent_of_their_mean_size": 11.1}, "LDA against r²SCAN+rVV10": {"on_each_member's_sign": {"agree": 3, "disagree": 0}, "on_each_pair's_order": {"agree": 3, "disagree": 0}, "mean_difference": -0.113, "mean_absolute_difference_as_percent_of_the_mean_size": 8.5, "mean_absolute_difference_in_changes_between_members_as_percent_of_their_mean_size": 33.3}}}, {"quantity": "the polar phase's d33 with its plane clamped, in pm/V", "methods_and_checks": ["DFT, for one domain at 0 K, from structures that the learned potential PET-MAD proposed. Each functional has its own relaxations. Signs are for an axis along the polarisation, as counted from the fluorite structure. This quantity wasn't checked against measurements in HfO2 or ZrO2."], "members": [{"member": "Hf0.5Zr0.5O2", "r²SCAN+rVV10": -3.36, "r²SCAN": -2.99, "PBEsol": -3.34, "LDA": -3.66}, {"member": "HfO2", "r²SCAN+rVV10": -3.08, "r²SCAN": -2.8, "PBEsol": -3.09, "LDA": -3.3}, {"member": "ZrO2", "r²SCAN+rVV10": -3.77, "r²SCAN": -3.31, "PBEsol": -3.71, "LDA": -4.14}], "agreement": {"margin": 0.05, "all methods": {"on_each_member's_sign": {"agree": 3, "disagree": 0}, "on_each_pair's_order": {"agree": 3, "disagree": 0}}, "r²SCAN against r²SCAN+rVV10": {"on_each_member's_sign": {"agree": 3, "disagree": 0}, "on_each_pair's_order": {"agree": 3, "disagree": 0}, "mean_difference": 0.37, "mean_absolute_difference_as_percent_of_the_mean_size": 10.9, "mean_absolute_difference_in_changes_between_members_as_percent_of_their_mean_size": 26.1}, "PBEsol against r²SCAN+rVV10": {"on_each_member's_sign": {"agree": 3, "disagree": 0}, "on_each_pair's_order": {"agree": 3, "disagree": 0}, "mean_difference": 0.0233, "mean_absolute_difference_as_percent_of_the_mean_size": 0.9, "mean_absolute_difference_in_changes_between_members_as_percent_of_their_mean_size": 10.1}, "LDA against r²SCAN+rVV10": {"on_each_member's_sign": {"agree": 3, "disagree": 0}, "on_each_pair's_order": {"agree": 3, "disagree": 0}, "mean_difference": -0.297, "mean_absolute_difference_as_percent_of_the_mean_size": 8.7, "mean_absolute_difference_in_changes_between_members_as_percent_of_their_mean_size": 21.7}}}, {"quantity": "the tetragonal phase's static permittivity normal to the film, with its fourfold axis in the film's plane", "methods_and_checks": ["DFT, for one domain at 0 K, from structures that the learned potential PET-MAD proposed. Each functional has its own relaxations. Against measurements, the static permittivity of stress-free cells in r²SCAN+rVV10 had errors of −31 to +145% (8 values) in HfO2 and its alloys and −11 to +27% (6 values) in ZrO2 and its alloys."], "members": [{"member": "Hf0.5Zr0.5O2", "note": "Its own record lists a doubt. The tetragonal phase's ions don't respond linearly to fields of ±1 MV/cm in r²SCAN+rVV10, so its linear values may hold only for much smaller ones.", "r²SCAN+rVV10": 78.8, "r²SCAN": 181.2, "PBEsol": 85.8, "LDA": 63.0}, {"member": "HfO2", "note": "In every method the tetragonal cell has distorted with the cell's own period, and only 53% of the Hf and Zr that could have eight bonds keep them. That can halve its permittivity.", "r²SCAN+rVV10": 32.7, "r²SCAN": 33.0, "PBEsol": 33.5, "LDA": 32.3}, {"member": "ZrO2", "r²SCAN+rVV10": 63.0, "r²SCAN": 74.9, "PBEsol": 70.8, "LDA": 53.4}], "agreement": {"margin": 0.6, "all methods": {"on_each_member's_sign": {"agree": 3, "disagree": 0}, "on_each_pair's_order": {"agree": 3, "disagree": 0}}, "r²SCAN against r²SCAN+rVV10": {"on_each_member's_sign": {"agree": 3, "disagree": 0}, "on_each_pair's_order": {"agree": 3, "disagree": 0}, "mean_difference": 38.2, "mean_absolute_difference_as_percent_of_the_mean_size": 65.7, "mean_absolute_difference_in_changes_between_members_as_percent_of_their_mean_size": 221.5}, "PBEsol against r²SCAN+rVV10": {"on_each_member's_sign": {"agree": 3, "disagree": 0}, "on_each_pair's_order": {"agree": 3, "disagree": 0}, "mean_difference": 5.2, "mean_absolute_difference_as_percent_of_the_mean_size": 8.9, "mean_absolute_difference_in_changes_between_members_as_percent_of_their_mean_size": 15.2}, "LDA against r²SCAN+rVV10": {"on_each_member's_sign": {"agree": 3, "disagree": 0}, "on_each_pair's_order": {"agree": 3, "disagree": 0}, "mean_difference": -8.6, "mean_absolute_difference_as_percent_of_the_mean_size": 14.8, "mean_absolute_difference_in_changes_between_members_as_percent_of_their_mean_size": 33.4}}}, {"quantity": "the monoclinic phase's static permittivity normal to the film, with its long axis (when stress-free) along the film's normal and its twofold axis in the film's plane", "methods_and_checks": ["DFT, for one domain at 0 K, from structures that the learned potential PET-MAD proposed. Each functional has its own relaxations. Against measurements, the static permittivity of stress-free cells in r²SCAN+rVV10 had errors of −31 to +145% (8 values) in HfO2 and its alloys and −11 to +27% (6 values) in ZrO2 and its alloys."], "members": [{"member": "Hf0.5Zr0.5O2", "r²SCAN+rVV10": 15.5, "r²SCAN": 15.9, "PBEsol": 16.2, "LDA": 15.3}, {"member": "HfO2", "r²SCAN+rVV10": 14.7, "r²SCAN": 15.0, "PBEsol": 15.4, "LDA": 14.6}, {"member": "ZrO2", "r²SCAN+rVV10": 16.4, "r²SCAN": 16.8, "PBEsol": 17.1, "LDA": 16.1}], "agreement": {"margin": 0.2, "all methods": {"on_each_member's_sign": {"agree": 3, "disagree": 0}, "on_each_pair's_order": {"agree": 3, "disagree": 0}}, "r²SCAN against r²SCAN+rVV10": {"on_each_member's_sign": {"agree": 3, "disagree": 0}, "on_each_pair's_order": {"agree": 3, "disagree": 0}, "mean_difference": 0.367, "mean_absolute_difference_as_percent_of_the_mean_size": 2.4, "mean_absolute_difference_in_changes_between_members_as_percent_of_their_mean_size": 5.9}, "PBEsol against r²SCAN+rVV10": {"on_each_member's_sign": {"agree": 3, "disagree": 0}, "on_each_pair's_order": {"agree": 3, "disagree": 0}, "mean_difference": 0.7, "mean_absolute_difference_as_percent_of_the_mean_size": 4.5, "mean_absolute_difference_in_changes_between_members_as_percent_of_their_mean_size": 0.0}, "LDA against r²SCAN+rVV10": {"on_each_member's_sign": {"agree": 3, "disagree": 0}, "on_each_pair's_order": {"agree": 3, "disagree": 0}, "mean_difference": -0.2, "mean_absolute_difference_as_percent_of_the_mean_size": 1.3, "mean_absolute_difference_in_changes_between_members_as_percent_of_their_mean_size": 11.8}}}]}